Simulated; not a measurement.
{"title": "Further dissociation, on bare anatase TiO₂(101): first Hf(NMe₂)₄ dissociates at its bond to NMe₂; and in this step the fragment gives NMe₂ to the face", "sort": "further dissociation", "process": "Steps of this sort occur in chemical vapour and atomic layer deposition. These molecules and this surface are one of many combinations that were calculated for comparison, and need not be a working process.", "equation": "Hf(NMe₂)₃* → Hf(NMe₂)₂* + NMe₂*", "notation": "A star marks what is bound to the surface. NMe₂ is dimethylamido.", "surface": "bare anatase TiO₂(101), carrying the product of Hf(NMe₂)₄ → Hf(NMe₂)₃* + NMe₂*. Its Hf atom is bonded to three O of the face's own", "molecules": ["Hf(NMe₂)₄, tetrakis(dimethylamido)hafnium (TDMAH)"], "series": [{"series": "on several surfaces: first Hf(NMe₂)₄ dissociates at its bond to NMe₂; and in this step the fragment gives NMe₂ to the face", "what_changes": "the surface", "here": "bare anatase TiO₂(101)"}, {"series": "on bare anatase TiO₂(101): first M(NMe₂)₄ dissociates at its bond to NMe₂; and in this step the fragment gives NMe₂ to the face", "what_changes": "the central atom M", "here": "Hf"}, {"series": "on bare anatase TiO₂(101): first HfL₄ dissociates at its bond to L; and in this step the fragment gives L to the face", "what_changes": "the ligand L", "here": "NMe₂"}, {"series": "on bare anatase TiO₂(101): Hf(NMe₂)₄ loses one NMe₂ after another, the first as it arrives from the gas", "what_changes": "the number of ligands already lost", "here": 1}], "method": {"slab": "The slab was cut from the bulk crystal, with 4 corrugated layers, of which the lowest is held. Its back is bare and relaxed. The cell has r²SCAN+rVV10's own lattice constants. For this record DFT relaxed all but the 36 held atoms of the slab's 181 (HfTi₄₈C₈H₂₄N₄O₉₆), in a periodic cell of 11.33 by 10.25 Å at 90° (1.16 nm²) that is 30 Å high.", "dft": "Plane-wave PAW DFT in our DFT code, with a cutoff of 540 eV (around which the plane waves fade out), the Γ point alone, Gaussian smearing of 0.01 eV and a dipole correction. Structures were converged on r²SCAN+rVV10's own forces, to 0.03 eV/Å unless a doubt says otherwise, by our optimiser, in which a learned potential only chooses the next point. Each energy is then a single point with a search for lower electronic states, magnetic ones included. The values in HSE06-D3(BJ), rev-vdW-DF2 and RPBE are such single points on r²SCAN+rVV10's structures, and not those methods' own minima or saddles. RPBE has no dispersion term, so can put a state that dispersion binds, as it does a large adsorbed molecule, far too high.", "search": "Paths were searched with the potential PET-MAD (PET-MAD-S 1.6, learned from r²SCAN without spin), with D3(BJ) added. From 12 choices of reacting atoms it relaxed 214 poses with the bonds half made, tried to climb from 36 of them to saddles, and drove the bonds from 52 other starts, and found 1 path. The choices were of these sorts: towards a Ti atom bonded to one N and five O, with the Hf brought to an O atom bonded to three Ti; towards a Ti atom bonded to one N and five O, with the Hf brought to an O atom bonded to two Ti; towards a Ti atom bonded to one N and five O; towards a Ti atom bonded to five O, with the Hf brought to an O atom bonded to three Ti; towards a Ti atom bonded to five O, with the Hf brought to an O atom bonded to two Ti; towards a Ti atom bonded to five O. A second learned potential made 158 further searches for saddles. The path that is given began as the second potential's proposal. 2 of the lowest paths were then tried in DFT. The record gives one that runs downhill from the gas if there is one, and otherwise the lowest, preferring those without side reactions. Each saddle has a negative curvature in DFT, and was followed down on both sides. A lower path, or another reaction altogether, may exist.", "warnings": "The optimiser's points go through the program's interface for dynamics, which can warn of a trajectory's energy whenever the search jumps to an unrelated structure. A real change of electronic state at a given structure shows against its single point, and is then listed as a doubt."}, "known_errors": ["This sort of step hasn't been checked against measurements. Where 17 of our saddles' energies from the gas were set against experiments, mostly for small molecules on silicon and metals, r²SCAN+rVV10 was off by 0.38 eV on average (70% of their mean size), and too low in 16. On the same structures the error was 0.30 eV (55%) in rev-vdW-DF2, 0.28 eV (51%) in RPBE.", "In 97 random steps of this kind, searched with one potential, a second search with twice the tries found a path more than 0.1 eV lower, or one with no barrier, in 16, where barriers averaged 0.9 eV. Three slower ones hadn't ended, and neither search can find a mechanism that wasn't among its routes.", "On our structures, mostly of non-metals, VASP's single points repeated 133 of r²SCAN+rVV10's barriers to 0.008 eV on average (1% of their mean size), and 159 reaction energies to 0.012 eV (1%). A finer k-mesh moved such values by under 0.01 eV on average (under 1%), and by 0.17 eV at most.", "Energies are electronic ones, extrapolated to no smearing, with no zero-point, thermal or entropy terms and no spin–orbit coupling. They hold for this slab and coverage, and the slab's size wasn't varied for this case."], "reacting_bonds": {"site_and_mechanism": "towards a Ti atom bonded to one N and five O, with the Hf brought to an O atom bonded to two Ti", "bonds_to_break": ["Hf145–N174"], "pairs_that_the_search_drew_together": ["Hf145–O141"]}, "outcome": "Two saddles were found on the path.", "values": [{"quantity": "barrier", "definition": "The energy of saddle 2 less that of the surface before the step. It's the path's largest rise from a minimum to a later saddle. In RPBE, another of the path's saddles or minima gives a larger value, which is the one given.", "eV": null, "withheld_because": ["On this path a Ti atom is torn out of the lattice, so it isn't the equation's."]}, {"quantity": "reverse barrier", "definition": "The energy of saddle 2 less that of the path's end. It's the largest such rise on the way back from the path's end. In RPBE, another of the path's saddles or minima gives a larger value, which is the one given.", "eV": null, "withheld_because": ["On this path a Ti atom is torn out of the lattice, so it isn't the equation's."]}, {"quantity": "reaction energy", "definition": "The energy of the path's end less that of the surface before the step. It's negative where the step releases energy. The product is the minimum in which this path ends, and may not be the lowest.", "eV": null, "withheld_because": ["On this path a Ti atom is torn out of the lattice, so it isn't the equation's."]}], "notes": ["Where two minima follow each other on the path, the saddle between them wasn't located. They can differ in conformation or in bonding.", "A separate search over sites and conformers found no product of this equation alone that lies more than 0.05 eV below this path's.", "No rate is given, since the barrier or the vibrations that were calculated don't support one."], "states": {"about": "All of these are r²SCAN+rVV10's, unless a key names another method. An atom's number is its place in the cell, and a bonded neighbour is any atom within about 1.3 times the sum of the covalent radii, which at a saddle can be a mere contact. Energies count from the surface before the step, with any arriving gas far away. An imaginary wavenumber is from DFT's curvature along a direction that the optimiser's model gave, so its size is a lower limit. A slab's gap and edges are those of the whole thin slab at its k-points, surface states and underside included, so they aren't the material's own. The dipole is the whole cell's, and is positive where its positive end is on top.", "in_order": [{"state": "the surface before the step", "is": "a minimum", "energy_eV": 0.0, "lengths_Å": {"Hf145–N174": 2.25, "Hf145–O141": 4.53}, "bonded_neighbours_Å": {"O141": "Ti117 1.79, Ti135 1.87", "Hf145": "N156 2.04, N174 2.25, N165 2.27, O140 2.06, O139 2.12, O128 2.26", "N174": "C175 1.46, C173 1.46, Ti134 2.13, Hf145 2.25"}, "bader_charges_e": {"O141": -1.08, "Hf145": 2.59, "N174": -1.24}, "gap_eV": {"r²SCAN+rVV10": 1.28, "HSE06-D3(BJ)": 2.2}, "band_edges_from_the_vacuum_eV": {"r²SCAN+rVV10": {"highest_filled": -5.03, "lowest_empty": -3.75}, "HSE06-D3(BJ)": {"highest_filled": -5.59, "lowest_empty": -3.4}}, "dipole_e_Å": 0.77}, {"state": "the path's start", "is": "a minimum", "energy_eV": 0.0, "lengths_Å": {"Hf145–N174": 2.25, "Hf145–O141": 4.52}}, {"state": "saddle 1", "is": "a saddle", "energy_eV": 2.38, "lengths_Å": {"Hf145–N174": 2.24, "Hf145–O141": 2.68}, "imaginary_wavenumber_per_cm": 110, "bonded_neighbours_Å": {"O141": "Ti117 1.70, Hf145 2.68", "Hf145": "N156 2.03, N165 2.21, N174 2.24, O140 2.19, O139 2.22, O128 2.24, O141 2.68", "N174": "C175 1.46, C173 1.47, Ti134 2.13, Hf145 2.24"}, "bader_charges_e": {"O141": -1.05, "Hf145": 2.57, "N174": -1.24}, "gap_eV": {"r²SCAN+rVV10": 1.14, "HSE06-D3(BJ)": 2.06}, "dipole_e_Å": 0.72, "other_bonds_since_the_reactants": "Ti135–O141 parted"}, {"state": "intermediate 1", "is": "a minimum", "energy_eV": 2.24, "lengths_Å": {"Hf145–N174": 2.27, "Hf145–O141": 2.17}, "other_bonds_since_the_reactants": "Ti99–O111 and Ti135–O141 parted"}, {"state": "intermediate 2", "is": "a minimum", "energy_eV": 2.34, "lengths_Å": {"Hf145–N174": 2.31, "Hf145–O141": 2.08}, "other_bonds_since_the_reactants": "Ti134–O141 formed, and Ti117–O141 lengthened by over a fifth, and O128–Ti134, O128–Hf145 and Ti135–O141 parted"}, {"state": "saddle 2", "is": "a saddle", "energy_eV": 2.54, "lengths_Å": {"Hf145–N174": 2.76, "Hf145–O141": 1.99}, "imaginary_wavenumber_per_cm": 90, "bonded_neighbours_Å": {"O141": "Ti134 1.84, Hf145 1.99", "Hf145": "O141 1.99, O140 2.06, O139 2.18, N156 2.03, N165 2.23, N174 2.76", "N174": "C175 1.45, C173 1.45, Ti134 2.05, Hf145 2.76"}, "bader_charges_e": {"O141": -1.13, "Hf145": 2.54, "N174": -1.15}, "gap_eV": {"r²SCAN+rVV10": 0.68, "HSE06-D3(BJ)": 1.54}, "dipole_e_Å": 0.64, "other_bonds_since_the_reactants": "Ti134–O141 formed, and Ti117–O141, O128–Ti134, O128–Hf145 and Ti135–O141 parted"}, {"state": "the path's end", "is": "a minimum", "energy_eV": 1.53, "lengths_Å": {"Hf145–N174": 4.02, "Hf145–O141": 2.07}, "bonded_neighbours_Å": {"O141": "Ti134 1.73, Hf145 2.07", "Hf145": "N156 2.04, N165 2.24, O141 2.07, O139 2.11, O140 2.13, O128 2.20", "N174": "C175 1.45, C173 1.45, Ti134 1.89"}, "bader_charges_e": {"O141": -1.1, "Hf145": 2.63, "N174": -1.2}, "gap_eV": {"r²SCAN+rVV10": 1.05, "HSE06-D3(BJ)": 1.98}, "dipole_e_Å": 0.66, "other_bonds_since_the_reactants": "Ti134–O141 formed, and O110–Ti134, Ti117–O141, O125–Ti134, O128–Ti134 and Ti135–O141 parted"}]}, "structures": {"about": "Positions in Å of the reacting groups and the atoms that hold them, with the vacuum along +z. The slab is periodic in its plane, so two bonded atoms may be printed a cell apart. The minima and saddles are r²SCAN+rVV10's.", "the path's start": "Ti117 3.77 8.92 17.31; O128 3.78 10.86 18.31; Ti134 5.74 11.21 18.05; Ti135 3.76 16.38 18.33; O139 2.31 13.10 18.80; O140 5.26 13.11 18.82; O141 3.80 7.94 18.82; Hf145 3.82 12.29 20.04; N156 3.88 12.70 22.04; N165 1.91 11.08 20.23; C173 6.83 11.68 20.83; N174 5.69 11.05 20.17; C175 5.53 9.71 20.72", "saddle 1": "Ti117 3.78 9.09 17.66; O128 3.78 11.06 17.80; Ti134 5.83 11.20 17.94; Ti135 3.77 16.20 18.11; O139 2.33 12.97 18.74; O140 5.17 12.98 18.74; O141 3.81 9.15 19.36; Hf145 3.78 11.77 19.92; N156 3.89 12.52 21.80; N165 1.73 10.96 20.13; C173 6.75 12.00 20.75; N174 5.89 11.02 20.07; C175 6.27 9.72 20.61", "saddle 2": "Ti117 3.85 9.35 17.09; O128 3.65 11.11 17.56; Ti134 5.88 11.30 18.59; Ti135 3.78 16.38 17.94; O139 2.29 13.09 18.84; O140 5.05 13.10 18.77; O141 4.66 10.52 19.72; Hf145 3.79 12.25 20.17; N156 3.76 12.91 22.09; N165 1.94 11.00 20.15; C173 7.10 13.32 20.73; N174 6.53 12.04 20.38; C175 7.08 11.01 21.24", "the path's end": "Ti117 3.91 9.22 17.12; O128 3.65 10.76 18.20; Ti134 6.74 11.74 19.69; Ti135 3.85 16.29 17.94; O139 2.30 13.00 18.81; O140 5.52 13.07 19.06; O141 5.42 10.82 20.32; Hf145 3.84 12.10 19.94; N156 3.87 13.00 21.77; N165 1.94 10.95 20.23; C173 8.32 13.56 21.37; N174 7.63 12.29 21.26; C175 7.54 11.61 22.53"}, "run_times": ["search for the lowest product with the learned potential PET-MAD and D3(BJ), 2 runs (181 atoms): 993 to 1,411 s each on 16 vCPUs (AMD EPYC).", "first guesses at the step's saddles with the learned potential PET-MAD and D3(BJ), 2 runs (181 atoms): 853 to 1,342 s each on 16 vCPUs (AMD EPYC, Intel Xeon).", "relaxations with a learned potential, and not DFT, 2 runs (181 atoms): 53 to 78 s each on one shared H100.", "checks of the proposed structures with the learned potential PET-MAD and D3(BJ), 3 runs (181 atoms): 44 to 720 s each on 8 vCPUs (AMD EPYC, Intel Xeon).", "r²SCAN+rVV10 relaxation in our DFT code, with the learned potential PET-MAD choosing the steps, 10 runs (144 to 181 atoms): 38 to 398 s each on 16 vCPUs (AMD EPYC, Intel Xeon).", "r²SCAN+rVV10 single point in our DFT code, with a search for lower electronic states, 16 runs (144 to 181 atoms): 80 to 1,212 s each on 16 vCPUs (AMD EPYC, Intel Xeon).", "r²SCAN+rVV10 relaxation of a molecule in our DFT code, with the learned potential PET-MAD choosing the steps (37 atoms): 97 s on 16 vCPUs (AMD EPYC).", "r²SCAN+rVV10 single point of a molecule in our DFT code, with a search for lower electronic states (37 atoms): 53 s on 16 vCPUs (AMD EPYC).", "search for the step's paths with the learned potential PET-MAD and D3(BJ) (181 atoms): 20,902 s on 16 vCPUs (AMD EPYC).", "searches for saddles and their ends with a learned potential, and not DFT, 3 runs (181 atoms): 23 to 620 s each on one shared H100.", "turning groups about their bonds, with no energies: 3 s on 4 vCPUs (AMD EPYC).", "r²SCAN+rVV10 search for saddles and their ends in our DFT code, with the learned potential PET-MAD choosing the steps (181 atoms): 2,484 s on 16 vCPUs (AMD EPYC).", "rev-vdW-DF2 single point in our DFT code, with a search for lower electronic states (181 atoms): 65 s on 16 vCPUs (AMD EPYC).", "RPBE single point in our DFT code, with a search for lower electronic states (181 atoms): 201 s on 16 vCPUs (Intel Xeon).", "HSE06-D3(BJ) single point in our DFT code, with a search for lower electronic states (181 atoms): 579 s on 16 vCPUs (AMD EPYC).", "rev-vdW-DF2 single points on 3 structures in our DFT code, with a search for lower electronic states (181 atoms): 305 s on 16 vCPUs (AMD EPYC).", "RPBE single points on 3 structures in our DFT code, with a search for lower electronic states (181 atoms): 350 s on 16 vCPUs (Intel Xeon).", "HSE06-D3(BJ) single points on 3 structures in our DFT code, with a search for lower electronic states (181 atoms): 2,102 s on 16 vCPUs (AMD EPYC).", "r²SCAN+rVV10 force constants by finite differences in our DFT code, 4 runs (181 atoms): 1,025 to 2,076 s each on 16 vCPUs (AMD EPYC, Intel Xeon)."]}